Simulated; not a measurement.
{"formula": "Hf6FeBi2", "space_group": "P-62m", "property": "magnetic moments under pressure", "method": {"name": "r²SCAN, from cells of slightly less and more volume with the shape and atoms relaxed, at 0 K", "program": "dft", "known_error": "In our tests of r²SCAN on three strongly magnetic metals, the net moment's fall with pressure was within 12% of the measured one in two of them, but three times too small in YFe₂, and in 29 crystals whose d ln m/d ln V was 1 or more, another meta-GGA found no magnetic order in half, and typically differed by a factor of two in the rest."}, "notes": ["The values leave out spin–orbit coupling.", "The remaining notes are on the crystal's structure and ground state.", "r²SCAN puts the magnetic metals Cr, Fe and Co too low in energy beside many of their compounds, so one that has been made can seem unstable, most of all where that element is among its competing phases.", "r²SCAN can give a metal moments that are too large, or that the real one lacks, and can choose the wrong order."], "caution": "Some of these results are doubtful; see the notes after them.", "structure": {"cell": {"a": 7.809, "c": 3.653}, "sites": [["Hf", "3f", 0.3872, 0, 0], ["Hf", "3g", 0.7642, 0, 0.5], ["Fe", "1a", 0, 0, 0], ["Bi", "2d", "1/3", "2/3", 0.5]], "relaxed_in": "r²SCAN", "starting_structure": "a calculated one from the Open Quantum Materials Database"}, "values": {"log_moment_slope_with_log_volume": 2.76, "hydrostatic_bulk_modulus_GPa": 113}, "ground_state": {"method": "r²SCAN", "program": "dft", "energy_above_hull_meV_per_atom": 14, "magnetic_order": "antiferromagnetic", "kind_of_order_is_decided_in_this_method": false}, "notes_on_the_results": {"notes": ["With 2% less and more volume (steps of 0.02 in ln V), and the shape and atoms relaxed, in the same magnetic order, the pressure changes by +2.37 and −2.16 GPa, which is a bulk modulus of 113 GPa. Each 1% of volume changes a by 0.26% and c by 0.47%.", "The integral of the spin density's size, which is 0.28 μB per atom, changes by −5.57% when squeezed and by +5.48% when stretched, so d ln m/d ln V is 2.76.", "Its elastic constants didn't settle whether the structure is mechanically stable, and these results are for it with its symmetry kept.", "The remaining notes are on the crystal's structure and ground state.", "The magnetic order is undecided, since the lowest states are too close to rank with confidence.", "In its magnetic order, a distortion strains the crystal by up to 0.2% and shifts atoms by up to 0.04 Å, which is averaged out in the structure that is given."]}, "run_times": {"this_property": ["r²SCAN relaxation in a fixed cell, 6 runs (18 atoms, 240 k-points, spin-polarised): from 2.3 min (5 steps) to 7.0 min (4 steps) on 16 vCPUs, summing to 26 min."]}}